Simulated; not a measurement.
{"title": "A matched pair for the selective deposition of HfO₂: Hf(NMe₂)₄, with EtOH as the inhibitor, on oxidised Co and on HfO₂", "precursor": "Hf(NMe₂)₄ [tetrakis(dimethylamido)hafnium]", "inhibitor": "EtOH [ethanol]", "co-reactant": "H₂O [water]", "series": ["Selective deposition: Hf(NMe₂)₄ [tetrakis(dimethylamido)hafnium], after EtOH [ethanol], on two surfaces. The first is each member in turn, and the second is amorphous HfO₂ with 6.7 OH per nm²", "Selective deposition: Hf(NMe₂)₄ [tetrakis(dimethylamido)hafnium], after each inhibitor, on two surfaces. The first is wurtzite CoO(0001) with 5.7 bridging OH per nm² (a model of cobalt's native oxide), and the second is amorphous HfO₂ with 6.7 OH per nm²"], "method": "Plane-wave PAW DFT, on periodic slabs. Learned potentials quenched any glass and proposed the poses and paths, and r²SCAN+rVV10 refined the lowest, so it gives the structures, bond lengths and charges. The other functionals' energies are single points on those structures, with hybrids only where the slab has a gap. A lower pose or path may exist, and only a few sorts of first reaction were searched. On a layer those were up to three sorts at what is left of the surface, and one attack on the inhibitor.", "known_errors": "Such calculations failed our test of whether they predict a measured selectivity. A kinetic rule, which we fixed beforehand, turned their energies into a call of growth on one surface, on the other, or with no selectivity. It was right for 22 of 50 published cases (44%), where always saying “no selectivity” is right for 25. Of the 25 selective cases it got 6 and had 3 backwards, and it called 9 of the other 25 selective. Where all the functionals agreed it was right for 19 of 38. On 24 further cases it got 11, as does that same guess. This tests the slabs, the energies and that rule together, and says nothing of any one energy's accuracy. The simpler comparisons of rates that are given here weren't tested themselves, and neither they nor the methods' agreement should be read as a forecast of whether or where a film grows. Each surface is one small, ideal patch, which is taken to stay as it is. A rate is that of the most reactive site that was found, however scarce, so a face with few such sites can seem as reactive as one with many. Steps, grain boundaries, dirt, later reactions, the precursor's decomposition in the gas and the growth of nuclei are left out, so a ratio of first steps' rates isn't a film's selectivity. This method's transition states missed our check against measurements: r²SCAN+rVV10 put 18 of 19, mostly of small molecules on silicon and metals, lower against the gas than experiments do, and was off by 0.38 eV on average (76% of their mean size, or 3.7 decades in a rate at 250 °C), and rev-vdW-DF2 by 0.30 eV (59%). A second check judged r²SCAN+rVV10's mean errors by pass marks that we fixed beforehand. Its measurements are mostly of small molecules, and its desorptions mostly of weakly bound ones, near 200 K. The 55 free-energy barriers to desorption from metals were 22% off, mostly too high, which passes, but is no better than guessing one value for all (rev-vdW-DF2 was 30% off, mostly too low, and misses). Without Au and Ag r²SCAN+rVV10's error is 32%, which would miss. The 31 on bare oxides and graphite were 18% off, which passes (rev-vdW-DF2 was 29% off, and misses). The 20 prefactors of desorption were 1.5 decades off, mostly too high, which only just passes, but is no better than guessing one value for all. The 16 free-energy barriers to a first reaction on metals were 26% off, mostly too low, which misses (rev-vdW-DF2 was 26% off, mostly too low, and misses). The 14 free-energy barriers to a layer's decomposition on metals were 51% off, mostly too high, which misses, and is no better than guessing one value for all (rev-vdW-DF2 was 50% off, and misses). The worst was four times too high, in a perfect layer that left its fragments no free site, and 3 more layers gave no value. The 10 chances that a precursor reacts at a collision were 4.2 decades off, too high in 8, which misses, and is no better than guessing one value for all (rev-vdW-DF2 was 4.0 decades off, too high in 8, and misses). About half of those references are our estimates from the dose that saturates a face, whereas the calculation is for its best site. The 12 chances that H₂ or CH₄ reacts at a collision with a metal were 1.6 decades off, too high in 12, which passes (rev-vdW-DF2 was 1.0 decades off, too high in 10, and passes). The 43 full layers' densities were 27% off, which misses. On metals the outcome was right for 42 of 43 molecules that react on heating, and 18 of 27 that leave whole, which misses. Another 5 of its slowest cases hadn't ended. No rate was checked for a precursor of Mo, Ru or Hf, on a native oxide, or for any precursor on a layer. On the cobalt oxide, rev-vdW-DF2 and optB88-vdW nearly close the slab's gap (to 0.1 and 0.2 eV, against 0.9 in r²SCAN+rVV10 and 2.6 in HSE06-D3(BJ)), so their values there deserve less trust. For two layers' loss by heat they put the products 0.4 to 1.1 eV (18 to 36%) below r²SCAN+rVV10's, where HSE06-D3(BJ) put them 0.3 eV above.", "definitions": "Energies are electronic ones, in eV, with no zero-point term. A binding energy, a top and a reaction energy count from the surface and the molecule apart, and are negative where they lie lower. A reaction's top is its highest saddle, or what stands in for one, and its products may lie higher still. Its barrier is that top above the whole molecule's bound state, as it's given. No barrier was searched between that state and the gas or a path's start, so the desorption barrier is taken as the binding's size. A reaction's values are those of the site where its path was followed, and its product may lie lower at another. A table of the fastest reaction's rates takes each method's own fastest at each temperature. But on a layer each reaction's way in from the gas was followed too, and gives the top where it's the harder step. A layer's loss counts from the intact layer, with any co-reactant apart. It's that of one of the better-held molecules, so a weaker one may go sooner, and the last ones later. A method that has no value for it is given r²SCAN+rVV10's in the fates. Those and the uptakes are a freshly dosed layer's, before any co-reactant. A star marks what is bound to the surface, and ·H a molecule or ligand that has taken up a hydrogen.", "rates": {"about": "Rates are by transition-state theory, from each named method's energies on r²SCAN+rVV10's structures, with a value for each temperature. The spread is the range of the methods' logarithms. rev-vdW-DF2 and optB88-vdW are close kin, so their agreement shows little. Gases are ideal, with their translation, rigid rotation, symmetry number and spin. Calculated vibrations are r²SCAN+rVV10's harmonic ones, of the whole molecule and of the surface's light atoms that it engages. A small imaginary one counts as real, and any under 50 cm⁻¹ is raised to that. Estimated vibrations come from a rule of ours, which turns a gas's rigid motions into soft vibrations and is fitted to calculated ones, so their prefactors are only typical ones. On 919 calculated states, most of them outside that fit, it misses the free energy's thermal part by 12% on average (about 13-fold in a rate at 280 °C), and by far more with bulky ligands, so it's shifted to match a like calculated state where there is one. For a bulky precursor that is bonded or reacting on an insulator's layer, that shift instead comes from fits of ours to how tightly its structure is held, made on about 4,000 calculated states. With each face left out in turn, they miss those states' thermal part by 5% on average (about threefold in a rate at 250 °C). They're less sure in the most crowded states, and at a top that is no saddle. Every site is taken to cover 0.2 nm², to match the calculated one, to ignore its neighbours and to trap each molecule that strikes it while it's empty. Desorption follows from that by detailed balance. “At once” marks a constant over kT/h, about 10¹³ s⁻¹, where this theory fails and no spread is given. A reaction's rate is how fast an unreacted site is converted for good, if that were its only reaction. A product can fall back until its by-product leaves, or until a further step uses it up, which is assumed to take a second. Only the time that a site spends unreacted is counted, so a rate can exceed that step's. A reaction with no barrier, whose product lies below the bound molecule, is taken straight from the gas, with no wait as that molecule, so its rate is an upper limit. A layer's group that leaves as a molecule counts as lost only once it's in the gas. The rate includes the wait for a molecule, so it can't exceed the collisions, and methods that all reach that limit may still differ on the barrier. Tunnelling, other conformers and a weakly bound molecule's free gliding are left out, so the spread isn't the whole error. These are single steps on an ideal face, and not rates of growth.", "celsius": [150, 250, 350], "pressures_Pa": {"precursor": 10, "inhibitor": 100, "co-reactant": 100}}, "surfaces": {"oxidised Co": {"is": "wurtzite CoO(0001) with 5.7 bridging OH per nm² (a model of cobalt's native oxide)", "note": "A real native oxide is disordered, has the metal beneath it, and is closer to Co(OH)₂ and rock-salt CoO, whose Co has six bonds. Wurtzite stands in for those because a rock-salt slab had several orbital states within about 0.1 eV, between which repeated runs differed. No Hubbard U is applied to Co.", "slab's_band_edges_from_the_vacuum_eV": {"r²SCAN+rVV10": {"highest_filled": -4.19, "lowest_empty": -3.25}, "HSE06-D3(BJ)": {"highest_filled": -5.26, "lowest_empty": -2.65}}}, "HfO₂": {"is": "amorphous HfO₂ with 6.7 OH per nm²", "note": "This is one patch of 1.2 nm² of one glass, whose sites differ from each other and from other patches'.", "slab's_band_edges_from_the_vacuum_eV": {"r²SCAN+rVV10": {"highest_filled": -5.69, "lowest_empty": -1.4}, "HSE06-D3(BJ)": {"highest_filled": -6.39, "lowest_empty": -1.07}}}}, "precursor_on_the_clean_surfaces": {"HfO₂": {"doubts": ["Some of these results are doubtful; see the notes after them."], "whole_molecule": {"held_by": "1 bond between its Hf and the face's O, 1 bond between its N and the face's Hf and 1 hydrogen bond between its N and the face's H", "shortest_distances_Å": {"its Hf to the face's O": 2.13, "its N to the face's Hf": 2.33, "its N to the face's H": 1.88}, "its_most_stretched_bond": "Hf–N, by 11%", "bader_charge_of_the_bound_molecule_e": 0.07, "binding_energy_eV": {"r²SCAN+rVV10": -2.19, "rev-vdW-DF2": -1.83, "optB88-vdW": -2.14, "HSE06-D3(BJ)": -2.18, "ωB97M-V": -2.24, "spread": "0.41 eV (19%)"}, "vibrations": "calculated", "desorption": {"log10_rate_constant_per_second": {"r²SCAN+rVV10": [-2.5, 2.2, 5.5], "rev-vdW-DF2": [1.7, 5.7, 8.3], "optB88-vdW": [-1.9, 2.7, 5.9], "HSE06-D3(BJ)": [-2.4, 2.3, 5.5], "ωB97M-V": [-3.2, 1.7, 5.0], "spread": [4.9, 4.0, 3.3]}}}, "fastest_reaction_by_r²SCAN+rVV10_at_250_C": {"equation": "O–H* + Hf(NMe₂)₄ → O–Hf(NMe₂)₃* + HNMe₂", "doubts": ["Some of these results are doubtful; see the notes after them."], "sort": "exchange of its NMe₂ with the face's O–H", "lengths_at_its_top_Å": {"O–H, parting": 1.1, "H–N, forming": 1.5, "Hf–O, forming": 2.56}, "desorption_barrier_of_the_by_product_eV": {"r²SCAN+rVV10": 1.08, "rev-vdW-DF2": 0.94, "optB88-vdW": 1.08, "HSE06-D3(BJ)": 0.92, "ωB97M-V": 1.17, "spread": "0.25 eV (23%)"}, "vibrations": "calculated and estimated", "notes_on_the_results": {"doubts": ["Another proposed path, which might be lower, came to nothing in DFT."]}}, "other_reactions": [{"equation": "Hf(NMe₂)₄ → HfC₈H₂₄N₄(H)*, with what it took from the face in brackets", "no_result": "DFT followed it, but its top, its product or its rate was unsound, so its values are left out. As calculated it wasn't clearly faster than those that are given, though it might be."}, {"equation": "Hf(NMe₂)₄ → Hf(NMe₂)₃* + NMe₂*", "no_result": "DFT followed it, but its top, its product or its rate was unsound, so its values are left out. As calculated it wasn't clearly faster than those that are given, though it might be."}], "notes_on_the_results": {"doubts": ["The face has rearranged under the bound molecule, in that 1 of its Hf–O bonds parted. The binding includes that, and no barrier to it was searched for."]}}, "oxidised Co": "It isn't given here."}, "inhibitor_on_the_clean_surfaces": {"oxidised Co": {"cell": "1.40 nm², 120 atoms before the gas, 1×1 k-points and 540 eV", "doubts": ["Some of these results are doubtful; see the notes after them."], "whole_molecule": {"held_by": "1 bond between its O and the face's Co and 1 hydrogen bond between its H and the face's O", "shortest_distances_Å": {"its O to the face's Co": 1.99, "its H to the face's O": 1.47}, "its_most_stretched_bond": "O–H, by 8%", "bader_charge_of_the_bound_molecule_e": 0.01, "binding_energy_eV": {"r²SCAN+rVV10": -1.16, "rev-vdW-DF2": -1.08, "optB88-vdW": -1.18, "HSE06-D3(BJ)": -1.13, "spread": "0.10 eV (9%)"}, "vibrations": "calculated", "desorption": {"log10_prefactor_per_second_at_250_C": 16.7, "log10_rate_constant_per_second": {"r²SCAN+rVV10": [3.6, 6.1, 7.8], "rev-vdW-DF2": [4.5, 6.9, 8.4], "optB88-vdW": [3.4, 5.9, 7.7], "HSE06-D3(BJ)": [4.0, 6.4, 8.1], "spread": [1.1, 1.0, 0.7]}}}, "fastest_reaction_by_r²SCAN+rVV10_at_250_C": {"equation": "OH* + EtOH → OEt* + H₂O (one of its paths)", "doubts": ["Its rate, and any one energy for its whole equation, let the by-product leave as the product takes its settled form, which has more bonds to the face. No barrier to that was searched for, so the rate is an upper limit.", "Some of these results are doubtful; see the notes after them."], "sort": "condensation of its O–H with the face's O–H group", "vibrations": "calculated", "notes_on_the_results": {"doubts": ["No barrier was found on the path to its product, so its rate is an upper limit."]}}, "other_reactions": [{"equation": "EtOH → OEt* + H*, by O–H scission", "r²SCAN+rVV10": {"reaction_energy_eV": -1.32}, "notes_on_the_results": {"doubts": ["No barrier was found.", "At 250 °C its product mostly falls back."]}}, {"equation": "OH* + EtOH → OEt* + H₂O (one of its paths)", "doubts": ["Some of these results are doubtful; see the notes after them."], "notes_on_the_results": {"doubts": ["It rises to its products, with no saddle.", "Another proposed path, which might be lower, came to nothing in DFT."]}}], "notes_on_the_results": {"doubts": ["The face has rearranged under the bound molecule, in that 1 of its Co–O bonds parted. The binding includes that, and no barrier to it was searched for."]}}, "HfO₂": {"whole_molecule": {"held_by": "1 bond between its O and the face's Hf and 1 hydrogen bond between its H and the face's O", "shortest_distances_Å": {"its O to the face's Hf": 2.28, "its H to the face's O": 1.73}, "its_most_stretched_bond": "O–H, by 4%", "bader_charge_of_the_bound_molecule_e": 0.01, "binding_energy_eV": {"r²SCAN+rVV10": -1.2, "rev-vdW-DF2": -1.04, "optB88-vdW": -1.2, "HSE06-D3(BJ)": -1.16, "ωB97M-V": -1.21, "spread": "0.17 eV (14%)"}, "vibrations": "calculated", "desorption": {"log10_prefactor_per_second_at_250_C": 17.5, "log10_rate_constant_per_second": {"r²SCAN+rVV10": [4.4, 7.0, 8.6], "rev-vdW-DF2": [6.4, 8.5, 10.0], "optB88-vdW": [4.5, 7.0, 8.7], "HSE06-D3(BJ)": [4.9, 7.3, 9.0], "ωB97M-V": [4.4, 6.9, 8.6], "spread": [2.0, 1.6, 1.4]}}}, "fastest_reaction_by_r²SCAN+rVV10_at_250_C": {"equation": "OH* + EtOH → OEt* + H₂O", "sort": "condensation of its O–H with the face's O–H group", "lengths_at_its_top_Å": {"O–H, parting": 1.18, "H–O, forming": 1.24, "Hf–O, forming": 2.22}, "desorption_barrier_of_the_by_product_eV": {"r²SCAN+rVV10": 0.97, "rev-vdW-DF2": 0.82, "optB88-vdW": 0.91, "HSE06-D3(BJ)": 0.85, "ωB97M-V": 0.98, "spread": "0.16 eV (16%)"}, "vibrations": "calculated", "log10_prefactor_per_second_at_250_C": 13.0}, "other_reactions": [{"equation": "EtOH → OEt* + H*, by O–H scission", "r²SCAN+rVV10": {"reaction_energy_eV": -1.04}, "notes_on_the_results": {"doubts": ["At 250 °C its product mostly falls back."]}}]}}, "inhibitor_layers": {"oxidised Co": {"form": "a layer of C₂H₅O from EtOH, held by O–Co bonds, in place of some of the face's OH (EtOH + OH* → C₂H₅O* + H₂O)", "molecules_in_the_cell": 8, "molecules_per_nm2": 5.7, "height_Å": 2.9, "bonds_to_the_face": {"O–Co": {"for_each_molecule": 2.2, "mean_Å": 2.09}}, "share_of_the_face_hidden_from_above": 0.92, "widest_opening_from_above_Å": 1.2, "widest_opening_with_one_missing_Å": 1.7, "energy_of_adding_the_first_eV": {"r²SCAN+rVV10": -0.13, "rev-vdW-DF2": -0.11, "optB88-vdW": -0.17, "HSE06-D3(BJ)": -0.12, "spread": "0.06 eV (46%)"}, "loss_by_heat": {"equation": "C₂H₅O* → C₂H₄O + H*", "doubts": ["Some of these results are doubtful; see the notes after them."], "reaction_energy_with_the_by_product_in_the_gas_eV": {"r²SCAN+rVV10": 2.26, "rev-vdW-DF2": 1.78, "optB88-vdW": 1.92, "HSE06-D3(BJ)": 2.3, "spread": "0.52 eV (23%)"}, "vibrations": "calculated and estimated", "log10_rate_per_molecule_per_second": {"r²SCAN+rVV10": [-5.4, -0.9, 1.8], "rev-vdW-DF2": [-3.1, -0.1, 2.0], "optB88-vdW": [-2.3, 0.6, 2.6], "HSE06-D3(BJ)": [-5.9, -1.3, 1.6], "spread": [3.6, 1.9, 1.0]}, "notes_on_the_results": {"doubts": ["Its top has no imaginary vibration among the atoms that were moved, so it's very flat, or needs more of the face to move.", "The layer is crowded, in that its weakest molecule gains up to 0.3 eV less than a lone one in r²SCAN+rVV10. Any one molecule's loss can relieve that, so a fast loss may only thin the layer."]}}, "loss_by_H₂O": {"equation": "C₂H₅O* + H₂O → EtOH + OH*", "doubts": ["Some of these results are doubtful; see the notes after them."], "reaction_energy_with_the_by_product_in_the_gas_eV": {"rev-vdW-DF2": 0.22}, "vibrations": "calculated", "log10_rate_per_molecule_per_second": {"rev-vdW-DF2": [2.7, 2.4, 2.3], "optB88-vdW": [2.7, 2.9, 2.7], "HSE06-D3(BJ)": [2.9, 2.6, 2.5]}, "notes_on_the_results": {"doubts": ["This is of H₂O's binding. The face has rearranged under the bound molecule, in that 3 of its Co–O bonds parted. The binding includes that, and no barrier to it was searched for.", "The layer is crowded, in that its weakest molecule gains up to 0.3 eV less than a lone one in r²SCAN+rVV10. Any one molecule's loss can relieve that, so a fast loss may only thin the layer."]}}}, "HfO₂": {"form": "a layer of C₂H₅O from EtOH, held by O–Hf bonds, in place of some of the face's OH (EtOH + OH* → C₂H₅O* + H₂O)", "molecules_in_the_cell": 7, "molecules_per_nm2": 5.9, "height_Å": 2.4, "bonds_to_the_face": {"O–Hf": {"for_each_molecule": 1.7, "mean_Å": 2.14}}, "share_of_the_face_hidden_from_above": 0.85, "widest_opening_from_above_Å": 3.0, "widest_opening_with_one_missing_Å": 3.3, "face's_protons_left_in_the_cell": {"O–H": 1}, "energy_of_adding_the_first_eV": {"r²SCAN+rVV10": -0.16, "rev-vdW-DF2": -0.15, "optB88-vdW": -0.19, "HSE06-D3(BJ)": -0.18, "ωB97M-V": -0.16, "spread": "0.04 eV (25%)"}, "loss_by_heat": {"equation": "C₂H₅O* + H* → EtOH", "reaction_energy_with_the_by_product_in_the_gas_eV": {"r²SCAN+rVV10": 1.13, "rev-vdW-DF2": 0.88, "optB88-vdW": 1.02, "HSE06-D3(BJ)": 1.08, "ωB97M-V": 1.12, "spread": "0.25 eV (22%)"}, "vibrations": "calculated", "log10_rate_per_molecule_per_second": {"r²SCAN+rVV10": [5.6, 8.0, 9.4], "rev-vdW-DF2": [8.4, 9.7, 10.4], "optB88-vdW": [6.9, 8.9, 10.0], "HSE06-D3(BJ)": [6.2, 8.4], "ωB97M-V": [5.7, 7.9]}, "notes_on_the_results": {"doubts": ["The step C₂H₅O* + H* → EtOH uses up a cell's 1 remaining acidic H, so by itself it can take at most 1 of its 7 molecules, and only thins the layer."]}}, "loss_by_H₂O": {"equation": "C₂H₅O* + H₂O → EtOH + OH*", "reaction_energy_with_the_by_product_in_the_gas_eV": {"r²SCAN+rVV10": 0.16, "rev-vdW-DF2": 0.16, "optB88-vdW": 0.26, "HSE06-D3(BJ)": 0.21, "ωB97M-V": 0.21, "spread": "0.10 eV (62%)"}, "vibrations": "calculated", "log10_rate_per_molecule_per_second": {"r²SCAN+rVV10": [3.8, 5.2, 5.0], "rev-vdW-DF2": [4.8, 4.5, 4.1], "optB88-vdW": [3.3, 4.5, 4.5], "HSE06-D3(BJ)": [4.3, 4.2, 3.9], "ωB97M-V": [3.2, 4.5]}}}}, "precursor_on_a_full_layer": {"oxidised Co": {"note": "These take the layer as given, though r²SCAN+rVV10 doesn't show it to stay at 350 °C.", "cell": "1.40 nm², with 168 atoms in the slab and its layer, 1×1 k-points and a cutoff of 540 eV", "not_searched": ["The layer leaves no site for exchange of its NMe₂ with the face's O–H."], "whole_molecule": {"held_by": "no bond or hydrogen bond, going by distances", "shortest_distances_Å": {"its Hf to an inhibitor's H": 3.42}, "height_of_its_Hf_above_the_undisturbed_layer's_highest_heavy_atom_Å": 3.4, "bader_charge_of_the_bound_molecule_e": 0.01, "binding_energy_eV": {"r²SCAN+rVV10": -0.66, "rev-vdW-DF2": -0.58, "optB88-vdW": -0.88, "HSE06-D3(BJ)": -0.68, "spread": "0.30 eV (45%)"}, "vibrations": "estimated", "desorption": {"log10_rate_constant_per_second": {"r²SCAN+rVV10": [12.6, "at once", "at once"], "rev-vdW-DF2": ["at once", "at once", "at once"], "optB88-vdW": [9.9, 11.7], "HSE06-D3(BJ)": [12.3, "at once", "at once"]}}}}}, "precursor_on_a_layer_with_one_molecule_missing": {"oxidised Co": {"note": "These take the layer as given, though r²SCAN+rVV10 doesn't show it to stay at 350 °C.", "cell": "1.40 nm², with 162 atoms in the slab and its layer, 1×1 k-points and a cutoff of 540 eV", "whole_molecule": {"held_by": "no bond or hydrogen bond, going by distances", "shortest_distances_Å": {"its Hf to an inhibitor's H": 3.26}, "height_of_its_Hf_above_the_undisturbed_layer's_highest_heavy_atom_Å": 3.3, "bader_charge_of_the_bound_molecule_e": 0.01, "binding_energy_eV": {"r²SCAN+rVV10": -0.67, "rev-vdW-DF2": -0.56, "optB88-vdW": -0.85, "HSE06-D3(BJ)": -0.72, "spread": "0.29 eV (43%)"}, "vibrations": "estimated", "desorption": {"log10_rate_constant_per_second": {"r²SCAN+rVV10": [12.5, "at once", "at once"], "rev-vdW-DF2": ["at once", "at once", "at once"], "optB88-vdW": [10.2, 12.0, 13.1], "HSE06-D3(BJ)": [11.8, "at once", "at once"]}}}}}, "comparison": {"about": "These are calculated steps on ideal slabs, and no forecast of whether or where a film grows, even where the methods agree. A rule that we built on such steps called 22 of 50 published cases of selective deposition rightly (44%), where always saying “no selectivity” gets 25. What follows comes from the same states as the rates above. The precursor's uptake is how often an empty site gains it for at least a second. Where the bound molecule stays that long, every collision is assumed to count, less any that a calculated saddle before that state turns back. Otherwise it's the collisions times the chance of its likeliest reaction that leaves its central atom there. It has a range where a product can fall back or carry that atom off, or where the whole molecule, if it ignored its neighbours, would fill most sites but leaves within a second, as the further step that uses that state up takes a second or no time. Where r²SCAN+rVV10 has a by-product leave within that second, its calculated exit is the further step, and gives no range. By our own criterion the inhibitor stays where a lone molecule takes the layer's form within 100 s at 100 Pa, and then can't return to the gas within a second. A form that loses an H to a metal, or an acidic one to a bare metallic nitride's N or a metal's adsorbed O (whose hop to the metal is assumed), stays instead unless it's over 0.2 eV uphill in free energy, with that H adsorbed or gone as H₂ at 0.1 Pa, and always where we lack the H's energy. The layer is then taken to be complete, unless heat removes one of its molecules, or takes one over the top of a scission on a metal (other than a β hydrogen's), within a second, which may only thin it, and the precursor then has no rate. Nor has it where a form that wouldn't last crosses such a top, or loses one of two fragments other than H, sooner than it returns to the gas. Otherwise, where no form stays the surface is taken to be clean, though a few molecules may still break there, and where only another form does, whose layer wasn't calculated, the precursor has no rate. A layer is full by our own cut-off on what a further molecule gains, and a missing molecule's site is as it was before the inhibitor came. Further bonds, cross-links and reactions of a molecule's leftover ligands are left out, and only a few sorts of loss were searched. A form that has given off a by-product is assumed not to return, though on a hydroxylated oxide it might, by taking a neighbouring OH's proton.", "the_inhibitor's_fate": {"oxidised Co": {"r²SCAN+rVV10": ["stays", "stays", "thins or decomposes"], "rev-vdW-DF2": ["stays", "stays", "thins or decomposes"], "optB88-vdW": ["stays", "thins or decomposes", "thins or decomposes"], "HSE06-D3(BJ)": ["stays but may not fill its layer", "stays but may not fill its layer", "thins or decomposes"]}, "HfO₂": {"r²SCAN+rVV10": ["is thinned by heat", "is thinned by heat", "is thinned by heat"], "rev-vdW-DF2": ["is thinned by heat", "is thinned by heat", "is thinned by heat"], "optB88-vdW": ["is thinned by heat", "is thinned by heat", "is thinned by heat"], "HSE06-D3(BJ)": ["is thinned by heat", "is thinned by heat", "is thinned by heat"], "ωB97M-V": ["is thinned by heat", "is thinned by heat", "is thinned by heat"]}}, "at_250_C": {}}, "run_times": {"about": "Measured hours of all the calculations that this pair draws on, most of which other records share. A card is a GPU.", "programs": ["dft", "dft", "PET-MAD-S 1.6.0", "PET-OMat-S 1.0.0", "simple-dftd3 1.7"], "r²SCAN+rVV10": {"core_hours": 2146.17, "card_hours": 1.44}, "rev-vdW-DF2": {"core_hours": 106.45}, "optB88-vdW": {"core_hours": 110.45}, "HSE06-D3(BJ)": {"core_hours": 739.47, "card_hours": 0.36}, "ωB97M-V": {"core_hours": 102.78, "card_hours": 0.59}, "searches, and other runs": {"core_hours": 734.85, "card_hours": 0.39}}}